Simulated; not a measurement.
{"formula": "Co2InBr8", "space_group": "C2/m", "property": "refractive index and optical absorption", "method": {"name": "r²SCAN+U+rVV10 by independent particles, moved to HSE06's gap, without excitons, local fields, phonons or spin–orbit coupling", "program": "dft", "known_error": "We have no test on magnets, and in our tests on 54 other crystals with direct gaps over 1.2 eV, it missed the refractive index measured below the gap by 3% on average."}, "notes": ["In a magnet one shift for all transitions is crude, and those within an ion's own shell, which colour many such crystals, are missing. Its magnetic order, with its orbitals, has less symmetry than the given structure, and so adds to any difference between polarisations. Domains, or warmth, would average that part out. Local fields would lower the index and the absorption most for light polarised perpendicular to its chains.", "Spin–orbit coupling, which is left out, may change the gap and this spectrum.", "HSE06 can hold up moments and open a false gap in a compound that is really a metal, as many with one d electron or a mixed valence are.", "The onsets share the error of HSE06's gap. In our tests on 44 magnetic insulators of 3d metals, HSE06 missed the measured gap, mostly an edge of absorption, by 0.7 eV on average, and was usually too wide.", "The remaining notes are on the crystal's structure and ground state.", "In our tests on five chlorides and bromides, the gap in r²SCAN with a U was up to 1.5 eV too narrow.", "r²SCAN+U+rVV10 can choose the wrong magnetic order, or give one to a crystal that really has none."], "caution": "Some of these results are doubtful; see the notes after them.", "values": {"refractive_index_at_long_wavelengths": 3.26, "electronic_permittivity": 10.6, "refractive_index_at_589_nm": 1.79, "refractive_index_at_589_nm_by_polarisation": {"along b": 1.39, "at 39° from c": 1.84, "at 36° from a": 2.08}, "birefringence_at_long_wavelengths": 1.959, "birefringence_at_589_nm": 0.687, "abbe_number": null, "onset_of_direct_absorption_at_1_per_μm_eV": 0.57, "onset_above_band_gap_eV": 0.08, "onset_of_direct_absorption_at_10_per_μm_eV": 0.58, "direct_absorption_at_589_nm_per_μm": 0.85, "efficiency_of_an_ideal_solar_cell_0.5_μm_thick_by_direct_absorption_percent": 11.9}, "structure": {"cell": {"a": 13.932, "b": 7.251, "c": 6.431, "beta": 92.6}, "sites": [["Co", "4i", 0.169, 0, 0.609], ["In", "2a", 0, 0, 0], ["Br", "4i", 0.1723, 0, 0.2376], ["Br", "4i", 0.3298, 0, 0.7265], ["Br", "8j", 0.0773, 0.2502, 0.756]], "relaxed_in": "r²SCAN+U+rVV10 (U = 2.3 eV on Co)", "starting_structure": "a calculated one from the Alexandria database"}, "ground_state": {"method": "r²SCAN+U+rVV10", "program": "dft", "energy_above_hull_meV_per_atom": 117, "magnetic_order": "antiferromagnetic"}, "notes_on_the_results": {"notes": ["Every transition is moved up by 0.26 eV, which makes the least direct gap 0.57 eV, as in HSE06. The band gap in HSE06 is 0.49 eV, and without phonons nothing is absorbed between the two.", "The transition across r²SCAN+U+rVV10's least direct gap is weak: its Kane energy 2|p|²/m is 0.17 eV, as a mean over polarisations. No transition at that point up to 3.0 eV higher has a mean Kane energy of 1 eV. But absorption is strong just above that gap, so the transition across the least direct gap doesn't describe the edge.", "The polarisations' onsets lie close together: their spread, from where one reaches 1 per μm to where all do, is 0.03 eV.", "Up to 8 eV, the mean ε₂, smoothed by 0.1 eV, has peaks of 17 at 0.7 eV and 2.2 at 4.0 eV.", "Light of 589 nm lies above the direct gap, so the index there is the real part of a complex one, which we haven't tested and which can change fast with the wavelength. The mean index rises by 0.3496 from 656 to 486 nm, for an Abbe number of 2.3, which doesn't count, since the crystal absorbs at or near those wavelengths.", "Sunlight (AM1.5G) offers 66.8 mA/cm² above the band gap of 0.49 eV, of which a film 500 nm thick on a mirror, with no reflection at its front, absorbs 56.6 by direct transitions. With only the radiative loss of a perfect absorber with that gap, a film's efficiency would be 11.9%.", "Where absorption is strong near so narrow a direct gap, a small error in that gap changes the index greatly, even at long wavelengths. So the index, the permittivity and any birefringence may be far off.", "The remaining notes are on the crystal's structure and ground state.", "The crystal's relaxation moved far from the starting structure.", "In its magnetic order, a distortion strains the crystal by up to 0.7% and shifts atoms by up to 0.06 Å, which is averaged out in the structure that is given."]}, "run_times": {"this_property": ["HSE06 single point with band energies, 3 runs (22 atoms, 12 k-points, spin-polarised): from 97 s to 2.9 min (both of those: bands at 8 k-points) on 32 vCPUs (Intel Xeon), summing to 6.9 min.", "PBEsol+U single point, 2 runs (22 atoms, 6 k-points, spin-polarised): 27 to 46 s each on 4 vCPUs (Intel Xeon).", "PBEsol+U search for the lowest filling of the orbitals (22 atoms, 6 k-points, spin-polarised, light settings): 3.1 min on 4 vCPUs (Intel Xeon).", "r²SCAN+U+rVV10 single point with independent-particle optics (22 atoms, 192 k-points, 237 bands, k·p interpolation between the k-points, spin-polarised): 10 min on 16 vCPUs (Intel Xeon).", "r²SCAN+U+rVV10 single point with independent-particle optics (22 atoms, 192 k-points, 1 k-point for the optics, 49 empty bands, spin-polarised): 7.3 min on 16 vCPUs (Intel Xeon).", "Together these used 8.7 vCPU-hours."]}}